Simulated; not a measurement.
{"formula": "IrCuIn4", "space_group": "I4/mcm", "property": "relaxed structure and formation energy", "method": {"name": "r²SCAN", "program": "dft", "known_error": "On alloys and other crystals with few anions or none in our tests, it missed measured formation enthalpies by 0.05 eV per atom and volumes by 1.5% on average. Its competing phases and elements may have used any of our builds. Put on one zero, their energies agreed within 0.13 meV per atom in nine of ten, but about one magnetic run in fifty ended in another state."}, "notes": ["A learned potential took the relaxation's first steps, and DFT finished it. No distortion of lower symmetry was looked for, except any that an order of spins or orbitals brings, so the crystal may be unstable against one.", "The values with spin–orbit coupling rest on a further run, with no atom moved. All the others leave it out.", "The hull is built from a list of measured and predicted phases of these elements, in the same method. Most of those were relaxed by a learned potential and then loosely by DFT, which in a few left the potential's cell as it was.", "In our tests the cohesive energies of 22 transition metals missed by 0.4 eV per atom on average, and a compound carries its elements' errors in proportion.", "The states at the Fermi level are averaged over about 0.1 eV.", "The formation energy is relative to fcc Ir, fcc Cu and tetragonal In.", "Our list of phases has no other structure of this formula, so none was compared."], "values": {"formation_energy_eV_per_atom": -0.14, "energy_above_hull_meV_per_atom": 59, "cohesive_energy_eV_per_atom": 3.58, "band_gap_eV": 0.0, "states_at_fermi_level_per_eV_per_atom": 0.48, "unenhanced_sommerfeld_coefficient_mJ_per_K2_per_mol_of_atoms": 1.13, "density_g_per_cm3": 9.89, "volume_Å3_per_atom": 20.02, "magnetic_order": "none", "formation_energy_with_spin_orbit_eV_per_atom": -0.136, "band_gap_with_spin_orbit_eV": 0.0, "states_at_fermi_level_with_spin_orbit_per_eV_per_atom": 0.46, "dimensions_of_bonding": 3, "is_polar": false, "nearest_neighbours_Å": {"Ir–Cu": 2.76, "Ir–In": 2.78}, "neighbours": {"Ir": "2 Cu at 2.76 Å and 8 In at 2.78 Å", "Cu": "2 Ir at 2.76 Å and 8 In at 2.86 Å", "In": "2 Ir at 2.78 Å, 2 Cu at 2.86 Å and 9 In at 2.92 to 3.48 Å"}, "lowest_mixture_of_other_formulas": [{"formula": "IrIn3", "space_group": "Pnma", "share_of_atoms": 0.667, "formation_energy_eV_per_atom": -0.269, "structure_is_from": "the Materials Project"}, {"formula": "CuIn", "space_group": "P6/mmm", "share_of_atoms": 0.333, "formation_energy_eV_per_atom": -0.061, "structure_is_from": "Alexandria"}], "energy_above_that_mixture_meV_per_atom": 59}, "structure": {"cell": {"a": 6.595, "c": 11.045}, "sites": [["Ir", "4a", 0, 0, 0.25], ["Cu", "4c", 0, 0, 0], ["In", "16l", 0.1658, 0.6658, 0.1321]], "relaxed_in": "r²SCAN", "before_relaxation": {"source": "a calculated one from the Alexandria database", "space_group": "I4/mcm", "cell": {"a": 6.689, "c": 11.125}, "sites": [["Ir", "4a", 0, 0, 0.25], ["Cu", "4c", 0, 0, 0], ["In", "16l", 0.1654, 0.6654, 0.1327]]}}, "notes_on_the_results": {"notes": ["No lower state came from starting with parallel or opposed spins."]}, "run_times": {"relaxation_and_ground_state": ["The learned potential PET-MAD, first guess at the structure, which DFT may not use (12 atoms): 12 s on 4 vCPUs (AMD EPYC).", "r²SCAN single point, 7 runs (12 atoms): from 12 s (128 k-points, light settings) to 29 s (128 k-points, spin-polarised, light settings) on 4 vCPUs (Intel Xeon), summing to 2.6 min.", "r²SCAN single point, 4 runs (24 atoms, 64 k-points, spin-polarised, light settings): 17 to 27 s each on 16 vCPUs (Intel Xeon), summing to 92 s.", "r²SCAN relaxation (12 atoms, 200 k-points, 6 steps): 11 s on 16 vCPUs (Intel Xeon).", "r²SCAN single point with band energies (12 atoms, 200 k-points, bands at 90 k-points): 13 s on 16 vCPUs (Intel Xeon).", "r²SCAN single point with density of states (12 atoms, 75 k-points, 600-point k-mesh for the density of states): 23 s on 4 vCPUs (Intel Xeon).", "r²SCAN+SOC single point with density of states (12 atoms, 75 k-points, 600-point k-mesh for the density of states): 12 s on 16 vCPUs (AMD EPYC).", "Together these used 47 vCPU-minutes."]}}